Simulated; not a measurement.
{"formula": "SrMgFe(PO4)2", "space_group": "P-1", "property": "magnetic ground state among collinear orders", "method": {"name": "r²SCAN+U (U = 2.5 eV on Fe)", "program": "dft", "known_error": "On oxides and halides with a U in our tests, it told rightly whether a magnet has a net moment or is an antiferromagnet in 158 of 184, missed measured ordered moments by 0.3 μB on average, and gave an order to 10 of 11 that really have none. Its competing phases and elements may have used one too. Put on one zero, their energies agreed within 0.13 meV per atom in nine of ten, but about one magnetic run in fifty ended in another state."}, "notes": ["The moments are spins alone, and a site's is that within a sphere whose radius is about 0.4 of its atom's shortest bond.", "A label such as O1 counts that element's sites, in the structure's order.", "In our tests on oxides, the gap in r²SCAN with a U missed measured ones by 0.5 eV on average, and was about as often too wide as too narrow."], "caution": "Some of these results are doubtful; see the notes after them.", "structure": {"cell": {"a": 5.528, "b": 6.667, "c": 9.347, "alpha": 109.94, "beta": 101.43, "gamma": 98.19}, "sites": [["Sr", "2i", 0.2441, 0.2013, 0.4461], ["Mg", "2i", 0.4978, 0.4084, 0.1498], ["Fe", "2i", 0.1318, 0.8448, 0.0557], ["P", "2i", 0.1123, 0.5774, 0.2671], ["P", "2i", 0.3414, 0.026, 0.8009], ["O", "2i", 0.117, 0.9493, 0.8606], ["O", "2i", 0.1251, 0.416, 0.1039], ["O", "2i", 0.1483, 0.4778, 0.7036], ["O", "2i", 0.1662, 0.8096, 0.2696], ["O", "2i", 0.2486, -0.0025, 0.63], ["O", "2i", 0.3321, 0.5469, 0.3818], ["O", "2i", 0.4577, 0.1138, 0.1825], ["O", "2i", 0.4794, 0.2683, 0.913]], "relaxed_in": "r²SCAN+U (U = 2.5 eV on Fe)", "starting_structure": "a calculated one from the Materials Project"}, "values": {"magnetic_order": "antiferromagnetic", "kind_of_order_is_decided_in_this_method": true, "net_moment_μB_per_formula_unit": 0.0, "site_moments_μB": {"Fe": [3.39, -3.39], "O1": [0.05, -0.05]}, "list_of_orders": [{"order": "the ground state's order (spins opposed in none of the Fe–Fe pairs at 3.04 Å, all at 4.31 Å, all at 4.76 Å and all at 7.89 Å)", "energy_meV_per_magnetic_atom": -1.4}, {"order": "spins opposed in none of the Fe–Fe pairs at 3.04 Å, all at 4.31 Å, all at 4.76 Å and none at 7.89 Å", "energy_meV_per_magnetic_atom": -1.4}, {"order": "spins opposed in none of the Fe–Fe pairs at 3.04 Å, none at 4.31 Å, all at 4.76 Å and all at 7.89 Å", "energy_meV_per_magnetic_atom": -0.9}, {"order": "spins opposed in none of the Fe–Fe pairs at 3.04 Å, none at 4.31 Å, all at 4.76 Å and none at 7.89 Å", "energy_meV_per_magnetic_atom": -0.9}, {"order": "parallel spins", "energy_meV_per_magnetic_atom": 0}, {"order": "spins opposed in all of the Fe–Fe pairs at 3.04 Å, all at 4.31 Å, none at 4.76 Å and all at 7.89 Å", "energy_meV_per_magnetic_atom": 3.8}]}, "ground_state": {"method": "r²SCAN+U", "program": "dft", "energy_above_hull_meV_per_atom": 8}, "notes_on_the_results": {"notes": ["By their coarse meshes of k-points, the list's energies can be several meV off.", "Spins are parallel out to 3.04 Å, and opposed in all of the Fe–Fe pairs at 4.31 Å and in all at 4.76 Å. The spins form alternating (110) layers, 3.6 Å apart.", "This is the lowest state found from 17 collinear starts. The list's distances and energies, per Fe, are from rougher runs with fewer k-points, on the structure relaxed from parallel spins. With the full k-points, and relaxed only where that promised a gain, this state lies 1.4 meV per Fe below parallel spins. Relaxing this order promised next to no gain, so its structure is the one to which the parallel start relaxed. The list leaves out further states, from −0.5 up.", "The electrons with a U may settle in several states, and this is the lowest that a search found in this cell."]}}